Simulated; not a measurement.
{"formula": "KTaS5", "space_group": "P2_1/c", "property": "point defect", "of": {"defect": "O on S's site", "site": ["S", "4e", 0.2046, 0.2167, 0.8128]}, "method": {"name": "HSE06 supercell at one k-point, with the atoms held where r²SCAN left them after a search in PBEsol, and corrected for its size", "program": "VASP 6.6.1, with our DFT code for the band gap and the permittivities, and pydefect 0.10.1 for the correction", "known_error": "This sort of defect wasn't checked systematically, but donors' levels deeper than 0.1 eV were 0.3 eV from measured ones on average, and anion vacancies' 0.5 eV; it binds localised holes less deeply than our study in r²SCAN, by up to 2 eV in the widest gaps."}, "notes": ["VASP then ran HSE06 on four of the defect's structures and on the perfect cell, with the atoms held. Those are the states that were stable in r²SCAN or might become so, and the hybrid hasn't tested any other charge. The valence-band top is the perfect cell's highest level, moved by r²SCAN's step from its k-point to the true top, and the gap of 2.4 eV is HSE06's by our DFT code. These values leave out spin–orbit coupling, which hardly changes the ground state's gap.", "An electron that might trap itself beside it wasn't sought. Only the nearest neighbours are listed, so longer bonds may be left out.", "The remaining notes are on the crystal's structure and ground state.", "The gap in r²SCAN is typically 20 to 30% too narrow, by our tests."], "caution": "Some of these results are doubtful; see the notes after them.", "values": {"host_band_gap_eV": 2.42, "stable_charges": [0, -2], "transition_levels": [{"charges": "0/-2", "above_valence_band_eV": 1.8, "below_conduction_band_eV": 0.63}]}, "structure": {"cell": {"a": 15.388, "b": 6.466, "c": 15.615, "beta": 120.47}, "sites": [["K", "4e", 0.1493, 0.1392, 0.0852], ["K", "4e", 0.3496, 0.6371, 0.9323], ["Ta", "4e", 0.0362, 0.0659, 0.7444], ["Ta", "4e", 0.4649, 0.5815, 0.7084], ["S", "4e", 0.0402, 0.6508, 0.3775], ["S", "4e", 0.0572, 0.5966, 0.1094], ["S", "4e", 0.1112, 0.7308, 0.7378], ["S", "4e", 0.1237, 0.1622, 0.3751], ["S", "4e", 0.2046, 0.2167, 0.8128], ["S", "4e", 0.297, 0.7385, 0.6056], ["S", "4e", 0.3754, 0.6464, 0.2496], ["S", "4e", 0.3885, 0.2471, 0.6263], ["S", "4e", 0.4453, 0.083, 0.0538], ["S", "4e", 0.4594, 0.1342, 0.3372]], "relaxed_in": "r²SCAN", "starting_structure": "a measured one from the Crystallography Open Database"}, "ground_state": {"method": "r²SCAN", "program": "our DFT code", "energy_above_hull_meV_per_atom": 0, "magnetic_order": "none"}, "notes_on_the_results": {"notes": ["Charges from +2 to −2 were calculated, in a supercell of 112 atoms whose images lie 12.9 Å apart. There, at one mean-value k-point, away from Γ, VASP relaxed 18 defect structures with PBEsol, and then, with r²SCAN, the best at each charge that the defect held. A relaxation stops, often at its first step in the second functional, once it is predicted to gain under 4 meV more in the first or 8 meV in the second, and that gain is counted. One that runs out of steps may have up to 50 meV left. The size correction (after Kumagai and Oba) uses a static permittivity taken as 6.7 to 13.0 by axis. In our DFT code's perturbation theory with r²SCAN a polar vibration is too near zero in frequency to fix the permittivity, and that vibration is taken as real and very soft. Of three sites it is on the one that is lowest at a charge of 0, by 0.24 and 0.30 eV in PBEsol. Its other charges were started only there, and on another site its levels may differ. Of the ten sites that S has, only three were calculated.", "As the Fermi level rises through the gap, the defect's charge goes from 0 to −2. (0/−2) lies 1.80 eV above the valence-band top and 0.63 eV below the conduction-band bottom. It takes more than one electron at once (negative U), and there the charge −1 lies 0.32 eV higher. No positive state was found to be stable in the gap (though the crossing (+1/0) lies only 0.14 eV inside the valence band).", "Counting from the valence-band top, the study from r²SCAN's energies, in the same gap, has (+1/0) at 0.14 eV; (0/−2) at 1.64 eV. That study's energy at a charge of +1 isn't plain r²SCAN's, whose self-interaction tends to spread a carrier. The trapped hole's energy is taken from its orbital, as calculated in the same structure without that carrier.", "At a charge of 0, it has 1 S at 1.71 Å and 1 Ta at 2.02 Å, where S had 1 S at 2.08 Å and 1 Ta at 2.45 Å, and lies 0.5 Å off the site. At a charge of −2, it has 1 Ta at 1.76 Å, where S had 1 S at 2.08 Å and 1 Ta at 2.45 Å (of which 1 S is now 2.92 Å away), and lies 0.7 Å off the site.", "At a charge of 0, HSE06 leaves a force of 0.7 eV/Å, net of any in the perfect cell, on an atom, so that state might gain up to some tenths of an eV by relaxing.", "HSE06 often makes so wide a gap too narrow, by a few tenths of an eV or, in the widest, by over 2 eV, so levels may lie further from one edge or both than is given, and one just inside the true gap may be missed."]}, "run_times": {"this_property": ["Our DFT code, r²SCAN single point (56 atoms, 12 k-points): 2.0 min on 16 vCPUs (Intel Xeon).", "Our DFT code, HSE06 single point with band energies (56 atoms, 9 k-points, bands at 3 k-points): 20 min on 32 vCPUs (Intel Xeon).", "Our DFT code, r²SCAN single point with band energies (56 atoms, 20 k-points, bands at 4 k-points): 38 s on 16 vCPUs (Intel Xeon).", "Our DFT code, r²SCAN DFPT Γ-point phonons, permittivity and Born charges with their ground state (56 atoms, 15 k-points, further k-points of its own for the field's response): 9.4 min on 16 vCPUs (Intel Xeon).", "pydefect, finite-size charge corrections, 28 runs: 2 to 11 s each on 4 vCPUs, summing to 93 s.", "Its runs, timed or not, include those on the perfect crystal, and the semilocal search for the defect's structures."]}}